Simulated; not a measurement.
{"formula": "La3Mg3Ir2Pd", "space_group": "P-62m", "property": "orbital make-up of the electronic states", "method": {"name": "r²SCAN, with Löwdin's projections of the states", "program": "our DFT code", "known_error": "In our tests on 61 crystals, our DFT code and VASP agreed within 0.05 eV on a centre and 1 point on a share nine times in ten, but another choice of orbitals often changes a share by 10 to 60% of itself, and typically moves a centre by 0.1 eV, or by 0.3 for an early metal's d and 0.7 for a metal's p."}, "notes": ["Our DFT code projects the states on free atoms' orbitals, made orthogonal by Löwdin's method, and our own script averages over energy, so counts and shares are approximate.", "A shell's centre is the mean energy of the middle 80% of its filled states, over all its element's atoms, and its marks are the means around their 10% and 90% points. Its count includes its share of the bonds, so a formally empty shell has one too.", "Energies are from the Fermi level, and states are counted down to −12 eV, or −17 for La 5d. A shell may have gaps between its marks, so its centre is a mean and needn't be a level. Weight in a distant band can pull a mark far out, and the centre too.", "Densities of states are of both spins, and are converged to about 5%, except beside narrow peaks and in dips. Those at the Fermi level are averaged over about 0.1 eV, so beside a steep edge they take in its tail.", "The rest of the states lies in shells that aren't named, such as most elements' outer s, or in no orbital, as between the atoms. Most metals' empty p shells aren't projected on, so their neighbours' counts and shares take in part of that weight.", "The d shell of La is wide enough to take in part of the neighbours' states, so its weight in the filled states and at the Fermi level can be too high.", "The f shell of La is empty in the free atom, so its count is mixed in from other states, and its weight in the filled states and at the Fermi level depends much on the projection.", "These states are calculated without spin–orbit coupling, which would split Ir 5d."], "values": {"filled_shells": {"La 5d": {"electrons_per_atom": 2.4, "centre_eV": -2.38, "lower_mark_eV": -4.1, "upper_mark_eV": -0.3}, "La 4f": {"electrons_per_atom": 0.2, "centre_eV": -1.87, "lower_mark_eV": -3.1, "upper_mark_eV": -0.3}, "Ir 5d": {"electrons_per_atom": 8.2, "centre_eV": -2.35, "lower_mark_eV": -3.1, "upper_mark_eV": -1.5}, "Pd 4d": {"electrons_per_atom": 9.5, "centre_eV": -3.33, "lower_mark_eV": -4.0, "upper_mark_eV": -2.6}}, "states_at_the_fermi_level_per_eV_per_atom": 0.59, "mean_states_per_eV_per_atom_in_ranges_from_the_fermi_level": {"−1.5 to 0 eV": 0.45, "−0.3 to 0 eV": 0.57, "0 to 0.3 eV": 0.66, "0 to 1.5 eV": 0.65}, "shares_at_the_fermi_level_percent": {"La 5d": 52, "Ir 5d": 11, "La 4f": 5, "Pd 4d": 2, "the rest": 30}, "states_at_the_fermi_level_per_eV_per_atom_of_its_element": {"La 5d": 0.92, "La 4f": 0.085, "Ir 5d": 0.29, "Pd 4d": 0.11}}, "structure": {"cell": {"a": 7.586, "c": 4.131}, "sites": [["La", "3f", 0.424, 0, 0], ["Mg", "3g", 0.762, 0, 0.5], ["Ir", "2d", "1/3", "2/3", 0.5], ["Pd", "1a", 0, 0, 0]], "relaxed_in": "r²SCAN", "starting_structure": "a calculated one from the Open Quantum Materials Database"}, "ground_state": {"method": "r²SCAN", "program": "our DFT code", "energy_above_hull_meV_per_atom": 0, "magnetic_order": "none"}, "notes_on_the_results": {"notes": ["Within 1.5 eV of the Fermi level the density of states, per eV and atom and averaged over about 0.1 eV, is highest (0.85) at +0.50 eV. Within 1.5 eV of the Fermi level it is lowest (0.32) at −0.90 eV."]}, "run_times": {"this_property": ["Our DFT code, r²SCAN single point with density of states (9 atoms, 324 k-points, 1,600-point k-mesh for the density of states): 23 s on 16 vCPUs (AMD EPYC)."]}}